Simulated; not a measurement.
{"formula": "HfNb", "space_group": "Imma", "property": "plasma frequency and Fermi velocity", "method": {"name": "r²SCAN", "program": "The DFT code and BoltzTraP2 26.3.1", "known_error": "In our tests on 28 metals, its plasma frequencies missed the measured ones by 13% in the median and were mostly too high, most of all in the magnets Fe and FeSn, at 1.7 and 2.6 times the measured."}, "notes": ["BoltzTraP2 interpolated the bands from 1105 irreducible k-points. The sums over the Fermi surface are at 300 K, without spin–orbit coupling. The plasma frequency is Drude's, unscreened. All electrons are taken to have one mean free path λ, which isn't calculated. Correlations that make electrons heavier are left out."], "values": {"plasma_frequency_eV": 4.71, "rms_fermi_velocity_1e5_m_per_s": 3.54, "resistivity_times_mean_free_path_1e-16_ohm_m2": 8.38, "lowest_plasma_frequency_eV": 3.99, "highest_plasma_frequency_eV": 5.44, "resistivity_times_mean_free_path_along_best_axis_1e-16_ohm_m2": 6.27, "resistivity_times_mean_free_path_along_worst_axis_1e-16_ohm_m2": 11.5}, "structure": {"cell": {"a": 3.41, "b": 4.929, "c": 9.556}, "sites": [["Hf", "4e", 0, 0.25, 0.1157], ["Nb", "4e", 0, 0.25, 0.6459]], "relaxed_in": "r²SCAN", "starting_structure": "a calculated one from the Alexandria database"}, "ground_state": {"method": "r²SCAN", "program": "dft", "energy_above_hull_meV_per_atom": 50, "magnetic_order": "none"}, "notes_on_the_results": {"notes": ["The plasma frequency is 5.44 eV along a, 4.58 along b and 3.99 along c, with a root mean square of 4.71. On their own k-mesh, these sums have 1.36 states per eV and atom at the Fermi level.", "The resistivity times λ is 6.27 × 10⁻¹⁶ Ω m² along a, 8.99 along b and 11.5 along c, with a harmonic mean of 8.38."]}, "run_times": {"this_property": ["r²SCAN single point with band energies, 4 runs (4 atoms, 512 k-points): from 13 s (bands at 159 k-points) to 19 s (bands at 320 k-points) on 4 vCPUs (AMD EPYC), summing to 69 s.", "r²SCAN single point with band energies (4 atoms, 512 k-points, bands at 1,105 k-points): 12 s on 16 vCPUs (AMD EPYC).", "BoltzTraP2, band interpolation and Boltzmann transport, 3 runs (4 atoms, 6 bands): from 3 s (159 irreducible k-points) to 9 s (1,105 irreducible k-points) on 4 vCPUs (AMD EPYC), summing to 16 s.", "Together these used 8.9 vCPU-minutes."]}}